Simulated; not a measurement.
{"formula": "Ca3Cu2Zn2As4", "space_group": "P-3m1", "property": "orbital make-up of the electronic states", "method": {"name": "r²SCAN, with Löwdin's projections of the states", "program": "our DFT code", "known_error": "In our tests on 61 crystals, our DFT code and VASP agreed within 0.05 eV on a centre and 1 point on a share nine times in ten, but another choice of orbitals often changes a share by 10 to 60% of itself, and typically moves a centre by 0.1 eV, or by 0.3 for an early metal's d and 0.7 for a metal's p."}, "notes": ["Our DFT code projects the states on free atoms' orbitals, made orthogonal by Löwdin's method, and our own script averages over energy, so counts and shares are approximate.", "A shell's centre is the mean energy of the middle 80% of its filled states, over all its element's atoms, and its marks are the means around their 10% and 90% points. Its count includes its share of the bonds, so a formally empty shell has one too.", "In our tests against measurement (in arXiv:1505.05245 and arXiv:2007.11150), r²SCAN put the d states of Zn and Cd 1.6 to 3.2 eV too high.", "Energies are from the valence-band top, and states are counted down to −12 eV, or −17 for Zn 3d, As 4s and As 4p. A shell may have gaps between its marks, so its centre is a mean and needn't be a level. Weight in a distant band can pull a mark far out, and the centre too.", "The shares of the highest filled and the lowest empty state are means over any states that are degenerate with them. Those within 0.3 eV can differ, since a flatter band nearby can outweigh that state.", "The rest of the states lies in shells that aren't named, such as most elements' outer s, or in no orbital, as between the atoms. At the lowest empty state it is so large that the named shells are a poor description. Most metals' empty p shells aren't projected on, so their neighbours' counts and shares take in part of that weight.", "The empty d shell of Ca is projected on for the shares, and not for the counts.", "The d shell of Ca is wide enough to take in part of the neighbours' states, so its weight in the filled states can be too high."], "caution": "The crystal's structure or ground state is in some doubt; see the notes after the results.", "values": {"filled_shells": {"Cu 3d": {"electrons_per_atom": 9.8, "centre_eV": -3.54, "lower_mark_eV": -4.5, "upper_mark_eV": -2.3}, "Zn 3d": {"electrons_per_atom": 10.0, "centre_eV": -8.18, "lower_mark_eV": -8.4, "upper_mark_eV": -7.9}, "As 4s": {"electrons_per_atom": 1.8, "centre_eV": -11.77, "lower_mark_eV": -12.4, "upper_mark_eV": -7.9}, "As 4p": {"electrons_per_atom": 4.8, "centre_eV": -3.51, "lower_mark_eV": -5.9, "upper_mark_eV": -1.6}}, "shares_within_0.3_eV_of_the_valence_band_top_percent": {"As 4p": 61, "Cu 3d": 23, "Ca 3d": 9, "the rest": 6}, "shares_within_0.3_eV_of_the_conduction_band_bottom_percent": {"Ca 3d": 55, "As 4p": 4, "As 4s": 2, "Cu 3d": 1, "the rest": 37}, "shares_of_the_highest_filled_state_percent": {"As 4p": 67, "Cu 3d": 22, "Ca 3d": 5, "the rest": 5}, "shares_of_the_lowest_empty_state_percent": {"As 4s": 17, "Ca 3d": 5, "the rest": 77}}, "structure": {"cell": {"a": 4.155, "c": 14.911}, "sites": [["Ca", "1a", 0, 0, 0], ["Ca", "2c", 0, 0, 0.2661], ["Cu", "2d", "1/3", "2/3", 0.1347], ["Zn", "2d", "1/3", "2/3", 0.5616], ["As", "2d", "1/3", "2/3", 0.3876], ["As", "2d", "1/3", "2/3", 0.8669]], "relaxed_in": "r²SCAN", "starting_structure": "a calculated one from the Open Quantum Materials Database"}, "ground_state": {"method": "r²SCAN", "program": "our DFT code", "energy_above_hull_meV_per_atom": 0, "magnetic_order": "none"}, "notes_on_the_results": {"notes": ["The remaining notes are on the crystal's structure and ground state.", "In r²SCAN, a gap as narrow as this crystal's is often half the real one, or less."]}, "run_times": {"this_property": ["Our DFT code, r²SCAN single point with density of states, 2 runs (11 atoms, 192 k-points, 1,024-point k-mesh for the density of states): 19 to 20 s each on 16 vCPUs (AMD EPYC).", "Of these, the runs added for the analysis of the shells (methods run: r²SCAN) used 5.1 vCPU-minutes.", "Of these, the runs added for the analysis of the band edges (methods run: r²SCAN) used 5.3 vCPU-minutes.", "A calculation may also rest on runs that weren't added for it."]}}